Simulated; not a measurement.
{"formula": "Ag3Cu3P2S8", "space_group": "P1", "property": "point defect", "of": {"defect": "Ho on Ag's site", "site": ["Ag", "1a", 0.4834, 0.2983, 0.4914]}, "method": {"name": "HSE06 supercell at one k-point, with the atoms held where r²SCAN left them after a search in PBEsol, and corrected for its size, with the 4f electrons of Ho held in the core, as many as Ho³⁺ has", "program": "VASP 6.6.1, with our DFT code for the band gap and the permittivities, and pydefect 0.10.1 for the correction", "known_error": "This sort of defect wasn't checked systematically, but donors' levels deeper than 0.1 eV were 0.3 eV from measured ones on average, and anion vacancies' 0.5 eV; any level at which the 4f shell of Ho gains or loses an electron is missing, and so is any charge that needs one."}, "notes": ["Only the nearest neighbours are listed, so longer bonds may be left out.", "The remaining notes are on the crystal's structure and ground state.", "r²SCAN puts Cu's and Ag's filled d levels too high, so such a compound's gap is typically 0.6 to 1.1 eV too narrow, and can close."], "caution": "Some of these results are doubtful; see the notes after them.", "structure": {"cell": {"a": 6.261, "b": 6.365, "c": 7.705, "alpha": 89.59, "beta": 89.63, "gamma": 89.48}, "sites": [["Ag", "1a", 0, 0, 0], ["Ag", "1a", 0.0079, 0.474, 0.7398], ["Ag", "1a", 0.4834, 0.2983, 0.4914], ["Cu", "1a", 0.0023, 0.4863, 0.2464], ["Cu", "1a", 0.4877, 0.8577, 0.7512], ["Cu", "1a", 0.494, 0.8416, 0.2468], ["P", "1a", 0.4944, 0.3482, 0.0019], ["P", "1a", 0.9805, 0.974, 0.4919], ["S", "1a", 0.313, 0.9351, 0.4967], ["S", "1a", 0.3624, 0.5026, 0.2161], ["S", "1a", 0.4001, 0.0326, 1.0012], ["S", "1a", 0.4005, 0.5022, 0.7772], ["S", "1a", 0.821, 0.363, 0.0141], ["S", "1a", 0.8521, 0.8471, 0.7159], ["S", "1a", 0.859, 0.8161, 0.278], ["S", "1a", 0.8894, 0.2846, 0.4752]], "relaxed_in": "r²SCAN", "starting_structure": "a calculated one from the Materials Project"}, "values": {"host_band_gap_eV": 2.33, "stable_charges": [2, 0, -2], "further_charges_may_be_stable": true, "transition_levels": [{"charges": "+2/0", "above_valence_band_eV": 1.21, "below_conduction_band_eV": 1.12}, {"charges": "0/-2", "above_valence_band_eV": 2.18, "below_conduction_band_eV": 0.16}]}, "ground_state": {"method": "r²SCAN", "program": "our DFT code", "energy_above_hull_meV_per_atom": 6, "magnetic_order": "none"}, "notes_on_the_results": {"notes": ["Charges from +2 to −2 were calculated, in a supercell of 64 atoms whose images lie 11.8 Å apart. There, at one mean-value k-point, away from Γ, VASP relaxed 21 defect structures with PBEsol, and then, with r²SCAN, the best at each charge that the defect held. A relaxation stops, often at its first step in the second functional, once it is predicted to gain under 4 meV more in the first or 8 meV in the second, and that gain is counted. One that runs out of steps may have up to 50 meV left. The size correction (after Kumagai and Oba) uses a static permittivity of 9.3 to 9.9 by axis. Of three sites it is on the one that is lowest at a charge of +2, by 0.12 and 0.35 eV in PBEsol. Its other charges were started only there, and on another site its levels may differ.", "VASP then ran HSE06 on five of the defect's structures and on the perfect cell, with the atoms held. Those are the states that were stable in r²SCAN or might become so, and the hybrid hasn't tested any other charge. The valence-band top is the perfect cell's highest level, moved by r²SCAN's step from its k-point to the true top, and the gap of 2.3 eV is HSE06's by our DFT code.", "As the Fermi level rises through the gap, the defect's charge goes from +2 to 0, then −2. (+2/0) lies 1.21 eV above the valence-band top and 1.12 eV below the conduction-band bottom. It takes more than one electron at once, but there the charge +1 lies 0.04 eV higher, so near that a negative U isn't shown. (0/−2) lies 2.18 eV above the valence-band top and 0.16 eV below the conduction-band bottom. It takes more than one electron at once (negative U), and there the charge −1 lies 0.35 eV higher.", "Counting from the valence-band top, the study from r²SCAN's energies, in the same gap, has (+2/+1) at 1.15 eV; (+1/0) at 1.21 eV; (0/−2) at 2.11 eV.", "At a charge of +2, it has 5 S at 2.66 to 2.88 Å, where Ag had 4 S at 2.55 to 2.61 Å, and lies 0.6 Å off the site. At a charge of 0, it has 5 S at 2.44 to 2.87 Å, where Ag had 4 S at 2.55 to 2.61 Å, and lies 0.5 Å off the site, and one S atom has moved 0.8 Å off its site. At a charge of −2, it has 4 S at 2.46 to 2.84 Å, where Ag had 4 S at 2.55 to 2.61 Å, and lies 0.9 Å off the site, and 2 S atoms have moved 0.8 to 1.0 Å off their sites.", "The 4f electrons of Ho are held in the core, so any band edge, level or trapping that they would bring is left out. That near the conduction-band bottom, and at so high a charge, (0/−2) may not lie in the gap at all, given the error of the correction for the cell's size."]}, "run_times": {"this_property": ["Our DFT code, r²SCAN single point (16 atoms, 36 k-points): 21 s on 4 vCPUs (AMD EPYC).", "Our DFT code, HSE06 single point with band energies (16 atoms, 54 k-points, bands at 4 k-points): 3.0 min on 32 vCPUs (AMD EPYC).", "Our DFT code, r²SCAN single point with band energies (16 atoms, 64 k-points, bands at 4 k-points): 13 s on 16 vCPUs (AMD EPYC).", "Our DFT code, r²SCAN DFPT Γ-point phonons, permittivity and Born charges with their ground state (16 atoms, 54 k-points, further k-points of its own for the field's response): 3.4 min on 16 vCPUs (AMD EPYC).", "pydefect, finite-size charge corrections, 24 runs: 2 to 3 s each on 4 vCPUs, summing to 51 s.", "Its runs, timed or not, include those on the perfect crystal, and the semilocal search for the defect's structures."]}}